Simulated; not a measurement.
{"formula": "BiGeSbO6", "space_group": "P312", "property": "electric field gradients and quadrupole couplings", "method": {"name": "r²SCAN", "program": "dft", "known_error": "In our tests on 74 crystals, 83 quadrupole couplings of various elements lay typically 10% from the measured ones, and within 25% four times in five, though small ones can be far off."}, "notes": ["The gradients are for atoms at rest. Vzz is the tensor's principal value of largest size. A coupling is the size of eQVzz/h, for the isotope's tabulated quadrupole moment Q (Stone, IAEA, INDC(NDS)-0833, 2021, and for Bi arXiv:2503.19488). The gradients are calculated with harder PAW data than usual, which can change the gradients at elements other than Bi by about a tenth.", "Spin–orbit coupling is left out, which can move the gradients at and beside Bi and Sb. In our tests it moved some heavy elements' by next to nothing, and Bi's in Bi₂Se₃ by over half.", "The remaining notes are on the crystal's structure and ground state.", "With spin–orbit coupling a gap in r²SCAN is usually too narrow, so it needn't be nearer the real one than the gap without."], "values": {"sites": {"Bi": {"Vzz_1e21_V_per_m2": -10.3, "asymmetry": 0.0, "Vzz_axis": "along c", "isotope": "209Bi", "quadrupole_coupling_size_MHz": 106, "highest_NQR_line_MHz": 17.6}, "Ge": {"Vzz_1e21_V_per_m2": 1.46, "asymmetry": 0.0, "isotope": "73Ge", "quadrupole_coupling_size_MHz": 6.93, "highest_NQR_line_MHz": 1.16}, "Sb": {"Vzz_1e21_V_per_m2": 5.52, "asymmetry": 0.0, "isotope": "121Sb", "quadrupole_coupling_size_MHz": 72.4, "highest_NQR_line_MHz": 21.7}, "O": {"Vzz_1e21_V_per_m2": -9.57, "asymmetry": 0.34, "isotope": "17O", "quadrupole_coupling_size_MHz": 5.93, "highest_NQR_line_MHz": 1.74}}}, "structure": {"cell": {"a": 5.139, "c": 5.016}, "sites": [["Bi", "1a", 0, 0, 0], ["Ge", "1d", "1/3", "2/3", 0.5], ["Sb", "1f", "2/3", "1/3", 0.5], ["O", "6l", 0.0118, 0.3778, 0.2868]], "relaxed_in": "r²SCAN", "starting_structure": "a calculated one, made by putting other elements into a structure from the Materials Project or the Crystallography Open Database and relaxing it with the learned potential PET-OMat"}, "ground_state": {"method": "r²SCAN", "program": "dft", "energy_above_hull_meV_per_atom": 4, "magnetic_order": "none"}, "notes_on_the_results": {"notes": ["By Löwdin's projections, Bi's p orbital along the axis of Vzz holds 0.50 electrons, and the two across it 0.46 each on average. These counts move charge from anions to cations, so they compare only between sites with like neighbours, and to about 0.03 electron. In our tests an imbalance of under 0.2 electron followed the gradient poorly.", "The remaining notes are on the crystal's structure and ground state.", "Without spin–orbit coupling, a wide gap in r²SCAN of an oxide of Bi is typically within about 10% of the measured edge of absorption."]}, "run_times": {"this_property": ["r²SCAN single point with electric field gradients (9 atoms, 8×8×8 k-mesh, 800 eV cutoff): 24 s on 4 vCPUs (AMD EPYC).", "r²SCAN single point (9 atoms, 8×8×8 k-mesh): 16 s on 4 vCPUs (AMD EPYC).", "Together these used 2.7 vCPU-minutes."]}}